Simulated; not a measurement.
{"formula": "BaCdNiF6", "space_group": "P-31c", "property": "effective masses", "method": {"name": "r²SCAN+U without spin–orbit coupling or phonons, as the bare bands' conductivity masses, averaged over each edge's carriers at 300 K", "program": "The DFT code and BoltzTraP2 26.3.1"}, "notes": ["A carrier's mass is the harmonic mean over directions.", "The distance to the next band is the least at one k-point, among the states within 0.1 eV of the edge.", "A density-of-states mass is that of one band with both spins which would hold as many carriers.", "The moments are held in their order, which a real crystal may have lost at 300 K. Another order, even of nearly the same energy, can halve or double a heavy mass.", "Values are capped at 50 mₑ. A heavier mass is only rough, and the interpolation's noise can make it far too light.", "These masses can depend strongly on the U, and with the same U two codes differed by a quarter in one of our tests. Real carriers in such a crystal may hop as small polarons, which are left out.", "Coordinates of k are in the reciprocal axes of the conventional cell.", "The remaining notes are on the crystal's structure and ground state.", "In our tests on five chlorides and bromides, the gap in r²SCAN with a U was up to 1.5 eV too narrow. We have tested no fluoride, whose gap may be several eV too narrow.", "r²SCAN+U can choose the wrong magnetic order, or give one to a crystal that really has none."], "caution": "Some of these results are doubtful; see the notes after them.", "structure": {"cell": {"a": 5.6, "c": 11.032}, "sites": [["Ba", "2b", 0, 0, 0], ["Cd", "2c", "1/3", "2/3", 0.25], ["Ni", "2d", "2/3", "1/3", 0.25], ["F", "12i", 0.0285, 0.3815, 0.6456]], "relaxed_in": "r²SCAN+U (U = 2.4 eV on Ni)", "starting_structure": "a calculated one from the Alexandria database"}, "values": {"electron_mass_mₑ": 0.58, "electron_masses_by_direction_mₑ": {"in the ab plane": 0.56, "along c": 0.63}, "electron_density_of_states_mass_mₑ": 0.4, "effective_density_of_conduction_states_at_300_K_per_cm3": 6.2e+18, "conduction_bottom_at": "Γ", "distance_to_the_next_conduction_band_of_its_spin_eV": 0.81, "distance_to_the_conduction_bottom_of_the_other_spin_eV": 0.05, "hole_mass_mₑ": "over 50", "hole_masses_by_direction_mₑ": {"in the ab plane": 47, "along c": "over 50"}, "hole_density_of_states_mass_mₑ": 30, "effective_density_of_valence_states_at_300_K_per_cm3": 4.1e+21, "valence_top_at": "near k = (0.58, −0.25, 0.42)", "distance_to_the_next_valence_band_of_its_spin_eV": 0.0, "distance_to_the_valence_top_of_the_other_spin_eV": 0.11}, "ground_state": {"method": "r²SCAN+U", "program": "dft", "energy_above_hull_meV_per_atom": 51, "magnetic_order": "ferromagnetic", "kind_of_order_is_decided_in_this_method": false}, "notes_on_the_results": {"notes": ["Holes, whose edge lies at a point near k = (0.58, −0.25, 0.42): 46.8 mₑ in the ab plane and 87 along c, with a harmonic mean of 55. Their density-of-states mass, that of one band with both spins which would hold as many carriers as all their valleys do, is 30.1 mₑ. At the edge's own wavevector, the next band of its spin lies 0.03 eV lower. Among the states within 0.1 eV of the edge, that vertical distance falls to zero. The other spin's edge lies about 0.11 eV lower.", "A check of the slopes at some points suggests that the interpolation makes the holes about 14% too heavy.", "The remaining notes are on the crystal's structure and ground state.", "The magnetic order is undecided, since the lowest states are too close to rank with confidence."], "on_the_method": {"known_error": "We have no test on magnets or on bands as narrow as its holes', whose masses depend strongly on the functional and the U, and whose real carriers often hop as small polarons."}}, "run_times": {"this_property": ["r²SCAN+U single point with band energies, 6 runs (18 atoms, 196 k-points, spin-polarised): from 18 s (bands at 1 k-point) to 74 s (bands at 320 k-points) on 16 vCPUs, summing to 3.8 min.", "BoltzTraP2, band interpolation and Boltzmann transport (18 atoms, 13 bands, 131 irreducible k-points): 7 s on 4 vCPUs (AMD EPYC).", "Together these used 61 vCPU-minutes."]}}